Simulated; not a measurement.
{"formula": "Yb2BiO2(AsO4)", "space_group": "Cmc2_1", "property": "band gap", "method": {"name": "HSE06, without phonons or spin–orbit coupling", "program": "dft", "known_error": "In our tests on two compounds of divalent ytterbium, HSE06's gap without spin–orbit coupling was 0.3 and 0.85 eV narrower than the measured one."}, "notes": ["Spin–orbit coupling, which is left out, may narrow or close this gap.", "In our tests on 266 insulators with bismuth, it took 0.45 eV off the gap in the median, and up to 1.7.", "HSE06 with spin–orbit coupling isn't set up here for magnets.", "Coordinates of k are in the reciprocal axes of the conventional cell.", "The remaining notes are on the crystal's structure and ground state.", "r²SCAN binds trivalent Yb too weakly, by about 0.6 eV for each Yb atom beyond its usual error, and divalent YbCl₂ by 0.4, in our tests against measurement.", "r²SCAN can give a metal moments that are too large, or that the real one lacks, and can choose the wrong order."], "caution": "Some of these results are doubtful; see the notes after them.", "values": {"band_gap_eV": 0.87, "gap_type": "indirect, but nearly direct", "valence_top_at": "Γ", "conduction_bottom_at": "zone-boundary point k = (0.5, 0.5, 0)", "least_direct_gap_eV": 0.9, "least_direct_gap_at": "zone-boundary point k = (0.5, 0.5, 0)", "band_gap_with_spin_orbit_eV": null}, "structure": {"cell": {"a": 8.842, "b": 12.009, "c": 5.59}, "sites": [["Yb", "8b", 0.2, 0.1064, 0], ["Bi", "4a", 0, 0.4065, 0.0058], ["As", "4a", 0, 0.1805, 0.458], ["O", "4a", 0, 0.0527, 0.3196], ["O", "4a", 0, 0.1779, 0.7622], ["O", "8b", 0.1535, 0.4997, 0.751], ["O", "8b", 0.1585, 0.2435, 0.3482]], "relaxed_in": "r²SCAN", "starting_structure": "a guess, made by putting other elements into another crystal's structure, and relaxing or resizing it with learned potentials"}, "ground_state": {"method": "r²SCAN", "program": "dft", "energy_above_hull_meV_per_atom": 165, "band_gap_eV": 0.0, "band_gap_with_spin_orbit_eV": 0.0, "magnetic_order": "ferromagnetic", "kind_of_order_is_decided_in_this_method": false}, "notes_on_the_results": {"notes": ["HSE06 loses the moments that r²SCAN has, so its result is for a state without any.", "The structure was relaxed as a metal's, since r²SCAN leaves it no gap.", "The remaining notes are on the crystal's structure and ground state.", "The magnetic order is undecided, since the lowest states are too close to rank with confidence.", "r²SCAN puts ytterbium's filled 4f states too high, which often closes a gap, and then makes its magnetic order unreliable. In that functional the crystal's electrons nearly fill whole bands, so the real one may well be a semiconductor.", "Spin–orbit coupling takes the ground state's density of states at the Fermi level from 0.63 to 1.28 per eV per atom. So large a change may come from a sharp peak, and is then unreliable.", "Its moment on Yb probably comes from its 4f states lying too high, since divalent Yb has none."]}, "run_times": {"this_property": ["HSE06 single point with band energies, 2 runs (20 atoms, 54 k-points, spin-polarised): 9.9 min (bands at 5 k-points) and 25 min (bands at 8 k-points) on 16 vCPUs (Intel Xeon)."]}}